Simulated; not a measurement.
{"series": "Permittivity and gap: rutile TiO₂ with 1 Al for Ti and 1 F for O in 8 formula units, in the lowest arrangement found, as a (hkl) film clamped to the lattice of SnO₂", "what_changes": "the film's plane", "about": "These values are gathered from the members' own records, and the series may have further members that aren't given here. A pair of members is compared in the methods that have both. The methods disagree on it if two put it in opposite orders, each by more than any stated margin, and it's otherwise too close to tell if one is within that margin. Signs are counted likewise. A percentage is null where the mean size is within the margin. Agreement between methods doesn't show that they're right.", "quantities": [{"quantity": "1000 over the static permittivity normal to the film", "methods_and_checks": ["DFT in VASP at 0 K, in small ordered cells, from structures that the learned potential PET-MAD proposed. Each functional has its own relaxations. A ferroelectric cell's permittivity is that of one frozen domain. So a dopant or strain that makes it more polar can lower it here, and yet raise it at room temperature, by bringing the Curie point nearer. No such permittivity has a check against measurements. Of the checks against measurements that bear on such cells, r²SCAN+rVV10 passed 1 and missed 4, as the members' records say. It missed the check of changes with doping and alloying. A doped cell is one arrangement in one shape of cell, either of which can decide the sign of a change. Undoped rutile TiO₂ is much too soft here. Its permittivity in r²SCAN+rVV10 is about 270 along a and 440 along c, against a measured 90 and 167 at room temperature, and 115 and 251 at 4 K (Samara and Peercy). So it probably turns polar too readily with strain or dopants. In PBEsol even the stress-free crystal distorts, by its vibration at (½, ½, ¼), which the real one doesn't."], "members": [{"member": "(101)", "note": "By formal charges, its ions' shifts give a polarisation in µC/cm² of 22.6 in r²SCAN+rVV10, 25.1 in PBEsol and 23.8 in the LDA. Its own record lists a doubt.", "r²SCAN+rVV10": 10.9, "PBEsol": 11.3, "LDA": 11.1}, {"member": "(110)", "note": "By formal charges, its ions' shifts give a polarisation in µC/cm² of 16.9 in r²SCAN+rVV10, 19.5 in PBEsol and 21.2 in the LDA. Its own record lists a doubt.", "r²SCAN+rVV10": 24.8, "PBEsol": 25.8, "LDA": 27.0}], "agreement": {"margin": 0.4, "all methods": {"on_each_member's_sign": {"agree": 2, "disagree": 0}, "on_each_pair's_order": {"agree": 1, "disagree": 0}}, "PBEsol against r²SCAN+rVV10": {"on_each_member's_sign": {"agree": 2, "disagree": 0}, "on_each_pair's_order": {"agree": 1, "disagree": 0}, "mean_difference": 0.7, "mean_absolute_difference_as_percent_of_the_mean_size": 3.9, "mean_absolute_difference_in_changes_between_members_as_percent_of_their_mean_size": 4.3}, "LDA against r²SCAN+rVV10": {"on_each_member's_sign": {"agree": 2, "disagree": 0}, "on_each_pair's_order": {"agree": 1, "disagree": 0}, "mean_difference": 1.2, "mean_absolute_difference_as_percent_of_the_mean_size": 6.7, "mean_absolute_difference_in_changes_between_members_as_percent_of_their_mean_size": 14.4}}}, {"quantity": "1000 over the mean static permittivity", "methods_and_checks": ["DFT in VASP at 0 K, in small ordered cells, from structures that the learned potential PET-MAD proposed. Each functional has its own relaxations. A ferroelectric cell's permittivity is that of one frozen domain. So a dopant or strain that makes it more polar can lower it here, and yet raise it at room temperature, by bringing the Curie point nearer. No such permittivity has a check against measurements. Of the checks against measurements that bear on such cells, r²SCAN+rVV10 passed 1 and missed 4, as the members' records say. It missed the check of changes with doping and alloying. A doped cell is one arrangement in one shape of cell, either of which can decide the sign of a change. Undoped rutile TiO₂ is much too soft here. Its permittivity in r²SCAN+rVV10 is about 270 along a and 440 along c, against a measured 90 and 167 at room temperature, and 115 and 251 at 4 K (Samara and Peercy). So it probably turns polar too readily with strain or dopants. In PBEsol even the stress-free crystal distorts, by its vibration at (½, ½, ¼), which the real one doesn't."], "members": [{"member": "(101)", "note": "By formal charges, its ions' shifts give a polarisation in µC/cm² of 22.6 in r²SCAN+rVV10, 25.1 in PBEsol and 23.8 in the LDA. Its own record lists a doubt.", "r²SCAN+rVV10": 12.9, "PBEsol": 14.6, "LDA": 13.9}, {"member": "(110)", "note": "By formal charges, its ions' shifts give a polarisation in µC/cm² of 16.9 in r²SCAN+rVV10, 19.5 in PBEsol and 21.2 in the LDA. Its own record lists a doubt.", "r²SCAN+rVV10": 18.6, "PBEsol": 20.1, "LDA": 19.5}], "agreement": {"margin": 0.4, "all methods": {"on_each_member's_sign": {"agree": 2, "disagree": 0}, "on_each_pair's_order": {"agree": 1, "disagree": 0}}, "PBEsol against r²SCAN+rVV10": {"on_each_member's_sign": {"agree": 2, "disagree": 0}, "on_each_pair's_order": {"agree": 1, "disagree": 0}, "mean_difference": 1.6, "mean_absolute_difference_as_percent_of_the_mean_size": 10.2, "mean_absolute_difference_in_changes_between_members_as_percent_of_their_mean_size": 3.5}, "LDA against r²SCAN+rVV10": {"on_each_member's_sign": {"agree": 2, "disagree": 0}, "on_each_pair's_order": {"agree": 1, "disagree": 0}, "mean_difference": 0.95, "mean_absolute_difference_as_percent_of_the_mean_size": 6.0, "mean_absolute_difference_in_changes_between_members_as_percent_of_their_mean_size": 1.8}}}, {"quantity": "the permittivity between fields of ±1 MV/cm normal to the film", "methods_and_checks": ["DFT in VASP at 0 K, in small ordered cells, from structures that the learned potential PET-MAD proposed. Each functional has its own relaxations. Of the checks against measurements that bear on such cells, r²SCAN+rVV10 passed none and missed 1, as the members' records say. A doped cell is one arrangement in one shape of cell, either of which can decide the sign of a change."], "members": [{"member": "(101)", "note": "Its own record lists a doubt.", "r²SCAN+rVV10": 94.2, "PBEsol": 89.1, "LDA": 92.6}, {"member": "(110)", "note": "Its own record lists a doubt.", "r²SCAN+rVV10": 40.4, "PBEsol": 39.2, "LDA": 37.4}], "agreement": {"margin": 2.7, "all methods": {"on_each_member's_sign": {"agree": 2, "disagree": 0}, "on_each_pair's_order": {"agree": 1, "disagree": 0}}, "PBEsol against r²SCAN+rVV10": {"on_each_member's_sign": {"agree": 2, "disagree": 0}, "on_each_pair's_order": {"agree": 1, "disagree": 0}, "mean_difference": -3.15, "mean_absolute_difference_as_percent_of_the_mean_size": 4.7, "mean_absolute_difference_in_changes_between_members_as_percent_of_their_mean_size": 7.2}, "LDA against r²SCAN+rVV10": {"on_each_member's_sign": {"agree": 2, "disagree": 0}, "on_each_pair's_order": {"agree": 1, "disagree": 0}, "mean_difference": -2.3, "mean_absolute_difference_as_percent_of_the_mean_size": 3.4, "mean_absolute_difference_in_changes_between_members_as_percent_of_their_mean_size": 2.6}}}, {"quantity": "the gap, in eV", "methods_and_checks": ["DFT in VASP at 0 K, in small ordered cells, from structures that the learned potential PET-MAD proposed. Each functional has its own relaxations, but for the hybrids and any G₀W₀, which are on the r²SCAN+rVV10 structures. Of the checks against measurements that bear on such cells, HSE06 passed 1 and missed none, as the members' records say. A doped cell is one arrangement in one shape of cell, either of which can decide the sign of a change."], "members": [{"member": "(101)", "note": "Its own record lists a doubt.", "r²SCAN+rVV10": 2.62, "PBEsol": 2.32, "LDA": 2.25, "HSE06": 3.83, "dielectric-dependent hybrid": 3.73}, {"member": "(110)", "note": "Its own record lists a doubt.", "r²SCAN+rVV10": 2.66, "PBEsol": 2.33, "LDA": 2.28, "HSE06": 3.88, "dielectric-dependent hybrid": 3.85}], "agreement": {"margin": 0.02, "all methods": {"on_each_member's_sign": {"agree": 2, "disagree": 0}, "on_each_pair's_order": {"agree": 0, "disagree": 0, "too_close_to_tell": 1}}, "PBEsol against r²SCAN+rVV10": {"on_each_member's_sign": {"agree": 2, "disagree": 0}, "on_each_pair's_order": {"agree": 0, "disagree": 0, "too_close_to_tell": 1}, "mean_difference": -0.315, "mean_absolute_difference_as_percent_of_the_mean_size": 11.9, "mean_absolute_difference_in_changes_between_members_as_percent_of_their_mean_size": 75.0}, "LDA against r²SCAN+rVV10": {"on_each_member's_sign": {"agree": 2, "disagree": 0}, "on_each_pair's_order": {"agree": 1, "disagree": 0}, "mean_difference": -0.375, "mean_absolute_difference_as_percent_of_the_mean_size": 14.2, "mean_absolute_difference_in_changes_between_members_as_percent_of_their_mean_size": 25.0}, "HSE06 against r²SCAN+rVV10": {"on_each_member's_sign": {"agree": 2, "disagree": 0}, "on_each_pair's_order": {"agree": 1, "disagree": 0}, "mean_difference": 1.21, "mean_absolute_difference_as_percent_of_the_mean_size": 46.0, "mean_absolute_difference_in_changes_between_members_as_percent_of_their_mean_size": 25.0}, "dielectric-dependent hybrid against r²SCAN+rVV10": {"on_each_member's_sign": {"agree": 2, "disagree": 0}, "on_each_pair's_order": {"agree": 1, "disagree": 0}, "mean_difference": 1.15, "mean_absolute_difference_as_percent_of_the_mean_size": 43.6, "mean_absolute_difference_in_changes_between_members_as_percent_of_their_mean_size": 200.0}}}]}